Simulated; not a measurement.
{"formula": "Ce2OCl3", "space_group": "C2/m", "property": "magnetic ground state among collinear orders", "method": {"name": "r²SCAN+U (U = 1 eV on Ce)", "program": "dft", "known_error": "On oxides and halides of Ce and uranium we have tested it on only two measured magnets, which are too few to give its error."}, "notes": ["The moments are spins alone, and a site's is that within a sphere whose radius is about 0.4 of its atom's shortest bond.", "A label such as Ce1 counts that element's sites, in the structure's order.", "The electrons with a U may settle in several states, and this is the lowest that a search found in this cell. The moment on Ce is the spin alone, without the orbital moment, which opposes the spin and is usually larger.", "In our tests on UO₂, CeO₂ and CeF₃, the gap in r²SCAN+U was about 1 to 3 eV too narrow (against the measured gaps in Chen and Kaltsoyannis, J. Phys. Chem. C 126, 11426, 2022; Lukens et al., Chemical Science, 2023; and Itoh et al., Journal of Luminescence, 2009)."], "caution": "Some of these results are doubtful; see the notes after them.", "values": {"magnetic_order": "antiferromagnetic", "kind_of_order_is_decided_in_this_method": true, "net_moment_μB_per_formula_unit": 0.0, "site_moments_μB": {"Ce1": [1.01, -1.01], "Ce2": [0.98, -0.98]}, "list_of_orders": [{"order": "spins opposed in all of the Ce1–Ce1 pairs at 3.46 Å, none of the Ce1–Ce2 pairs at 3.85 Å, none of the Ce2–Ce2 pairs at 4.73 Å, none of the Ce1–Ce1 pairs at 5.10 Å and all of the Ce1–Ce2 pairs at 5.98 Å", "energy_meV_per_magnetic_atom": -7.2}, {"order": "spins opposed in all of the Ce1–Ce1 pairs at 3.46 Å, none of the Ce1–Ce2 pairs at 3.85 Å, all of the Ce2–Ce2 pairs at 4.73 Å, none of the Ce1–Ce1 pairs at 5.10 Å and all of the Ce1–Ce2 pairs at 5.98 Å", "energy_meV_per_magnetic_atom": -7.1}, {"order": "spins opposed in all of the Ce1–Ce1 pairs at 3.46 Å, none of the Ce1–Ce2 pairs at 3.85 Å, none of the Ce2–Ce2 pairs at 4.73 Å, all of the Ce1–Ce1 pairs at 5.10 Å and none of the Ce1–Ce2 pairs at 5.98 Å", "energy_meV_per_magnetic_atom": -7.0}, {"order": "the ground state's order (spins opposed in all of the Ce1–Ce1 pairs at 3.46 Å, none of the Ce1–Ce2 pairs at 3.85 Å, all of the Ce2–Ce2 pairs at 4.73 Å, all of the Ce1–Ce1 pairs at 5.10 Å and none of the Ce1–Ce2 pairs at 5.98 Å)", "energy_meV_per_magnetic_atom": -7.0}, {"order": "parallel spins", "energy_meV_per_magnetic_atom": 0}]}, "structure": {"cell": {"a": 15.81, "b": 4.109, "c": 10.516, "beta": 117.33}, "sites": [["Ce", "4i", 0.0901, 0, 0.4487], ["Ce", "4i", 0.3678, 0, 0.2093], ["O", "4i", 0.0796, 0, 0.6666], ["Cl", "4i", 0.1622, 0, 0.0107], ["Cl", "4i", 0.2675, 0, 0.3823], ["Cl", "4i", 0.4472, 0, 0.7692]], "relaxed_in": "r²SCAN+U (U = 1 eV on Ce)", "starting_structure": "a calculated one from the Alexandria database"}, "ground_state": {"method": "r²SCAN+U", "program": "dft", "energy_above_hull_meV_per_atom": 2}, "notes_on_the_results": {"notes": ["By their coarse meshes of k-points, the list's energies can be several meV off.", "Spins are opposed in all of the Ce1–Ce1 pairs at 3.48 Å and in none of the Ce1–Ce2 pairs at 3.85 Å. The spins form alternating (1 0 −1) layers, 2.0 to 3.1 Å apart. The pairs that Cl bridges at over 140° are Ce–Cl–Ce at 5.98 Å (157°), all parallel.", "This is the lowest state found from 29 collinear starts. The list's distances and energies, per Ce, are from rougher runs with fewer k-points, on the structure relaxed from parallel spins. With the two compared states relaxed and with the full k-points, this state lies 7.7 meV per Ce below parallel spins. The order that is lowest in the list has no final run to set against this one, so the pattern of the opposed spins is in doubt. The list leaves out further states, from −7.0 up."]}}